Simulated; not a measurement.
{"formula": "Ta2CoNi6", "space_group": "C2/m", "property": "orbital make-up of the electronic states", "method": {"name": "r²SCAN, with Löwdin's projections of the states", "program": "our DFT code", "known_error": "In our tests on 61 crystals, our DFT code and VASP agreed within 0.05 eV on a centre and 1 point on a share nine times in ten, but another choice of orbitals often changes a share by 10 to 60% of itself, and typically moves a centre by 0.1 eV, or by 0.3 for an early metal's d and 0.7 for a metal's p."}, "notes": ["Our DFT code projects the states on free atoms' orbitals, made orthogonal by Löwdin's method, and our own script averages over energy, so counts and shares are approximate.", "A shell's centre is the mean energy of the middle 80% of its filled states, over all its element's atoms, and its marks are the means around their 10% and 90% points. Its count includes its share of the bonds, so a formally empty shell has one too.", "Energies are from the Fermi level, and states are counted down to −12 eV, or −17 for Ta 5d. A shell may have gaps between its marks, so its centre is a mean and needn't be a level. Weight in a distant band can pull a mark far out, and the centre too.", "Densities of states are of both spins, and are converged to about 5%, except beside narrow peaks and in dips. Those at the Fermi level are averaged over about 0.1 eV, so beside a steep edge they take in its tail.", "The rest of the states lies in shells that aren't named, such as most elements' outer s, or in no orbital, as between the atoms. Most metals' empty p shells aren't projected on, so their neighbours' counts and shares take in part of that weight.", "These states are calculated without spin–orbit coupling, which would split Ta 5d.", "The remaining notes are on the crystal's structure and ground state.", "r²SCAN puts the magnetic metals Cr, Fe and Co too low in energy beside many of their compounds, so one that has been made can seem unstable, most of all where that element is among its competing phases.", "r²SCAN can give a metal moments that are too large, or that the real one lacks, and can choose the wrong order."], "structure": {"cell": {"a": 10.952, "b": 3.547, "c": 5.843, "beta": 109.1}, "sites": [["Ta", "4i", 0.439, 0, 0.6833], ["Co", "2a", 0, 0, 0], ["Ni", "4i", 0.1097, 0, 0.671], ["Ni", "4i", 0.2258, 0, 0.3283], ["Ni", "4i", 0.3289, 0, 0.9981]], "relaxed_in": "r²SCAN", "starting_structure": "a calculated one from the Alexandria database"}, "values": {"filled_shells": {"Ta 5d": {"electrons_per_atom": 4.1, "centre_eV": -3.38, "lower_mark_eV": -5.2, "upper_mark_eV": -1.0}, "Co 3d": {"electrons_per_atom": 7.9, "centre_eV": -2.21, "lower_mark_eV": -4.3, "upper_mark_eV": -0.6}, "Ni 3d": {"electrons_per_atom": 8.8, "centre_eV": -2.12, "lower_mark_eV": -3.9, "upper_mark_eV": -0.7}}, "states_at_the_fermi_level_per_eV_per_atom": 0.72, "mean_states_per_eV_per_atom_in_ranges_from_the_fermi_level": {"−1.5 to 0 eV": 1.59, "−0.3 to 0 eV": 0.87, "0 to 0.3 eV": 0.54, "0 to 1.5 eV": 0.65}, "shares_at_the_fermi_level_percent": {"Ni 3d": 58, "Ta 5d": 15, "Co 3d": 14, "the rest": 13}, "states_at_the_fermi_level_per_eV_per_atom_of_its_element": {"Ta 5d": 0.49, "Co 3d": 0.93, "Ni 3d": 0.62}}, "ground_state": {"method": "r²SCAN", "program": "our DFT code", "energy_above_hull_meV_per_atom": 132, "magnetic_order": "antiferromagnetic"}, "notes_on_the_results": {"notes": ["Within 1.5 eV of the Fermi level the density of states, per eV and atom and averaged over about 0.1 eV, is highest (2.13) at the lower end of that range. Within 1.5 eV of the Fermi level it is lowest (0.49) at the upper end of that range."]}, "run_times": {"this_property": ["Our DFT code, r²SCAN single point with density of states (18 atoms, 11×11×11 k-mesh, 20×20×20 k-mesh for the density of states, spin-polarised): 32 min on 16 vCPUs (Intel Xeon)."]}}